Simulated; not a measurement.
{"formula": "SrFeO3", "space_group": "Pm-3m", "property": "electric field gradients and quadrupole couplings", "method": {"name": "r²SCAN+U (U = 2.5 eV on Fe)", "program": "dft", "known_error": "In our tests on 74 crystals, none a known magnet or with a U, 83 quadrupole couplings lay typically 10% from the measured ones, but small ones can be far off, and in four salts with nearly degenerate d orbitals Fe's Mössbauer splittings were mostly 1.6 to 3 times too large."}, "notes": ["The gradients are for atoms at rest. Vzz is the tensor's principal value of largest size. A coupling is the size of eQVzz/h, for the isotope's tabulated quadrupole moment Q (Stone, IAEA, INDC(NDS)-0833, 2021).", "The gradients are those of the magnetic state, whose order, uneven filling of the orbitals or slight distortion can give a site a gradient or an asymmetry that the structure's symmetry forbids. Where it makes a site's atoms differ, the largest is given. An NQR line leaves out the hyperfine field of that order, which would split it.", "The remaining notes are on the crystal's structure and ground state.", "r²SCAN+U can choose the wrong magnetic order, or give one to a crystal that really has none."], "caution": "The crystal's structure or ground state is in some doubt; see the notes after the results.", "structure": {"cell": {"a": 3.85}, "sites": [["Sr", "1a", 0, 0, 0], ["Fe", "1b", 0.5, 0.5, 0.5], ["O", "3c", 0, 0.5, 0.5]], "relaxed_in": "r²SCAN+U (U = 2.5 eV on Fe)", "starting_structure": "a calculated one from the Materials Project"}, "values": {"sites": {"Sr": {"Vzz_1e21_V_per_m2": 0.0}, "Fe": {"Vzz_1e21_V_per_m2": 0.0}, "O": {"Vzz_1e21_V_per_m2": 12.8, "asymmetry": 0.0, "Vzz_axis": "along ⟨100⟩ (towards a neighbouring Fe)", "isotope": "17O", "quadrupole_coupling_size_MHz": 7.9, "highest_NQR_line_MHz": 2.37}}}, "ground_state": {"method": "r²SCAN+U", "program": "dft", "energy_above_hull_meV_per_atom": 0, "magnetic_order": "ferromagnetic"}, "notes_on_the_results": {"notes": ["By Löwdin's projections, O's p orbital along the axis of Vzz holds 1.48 electrons, and the two across it 1.76 each on average. These counts move charge from anions to cations, so they compare only between sites with like neighbours, and to about 0.03 electron. They can explain a change of tens of percent in a gradient, but no smaller one.", "The remaining notes are on the crystal's structure and ground state.", "The Fe ions lie on a symmetry axis and, by a rough count from the net moment, may have their d level partly filled, and no run started from a Jahn–Teller distortion that alternates from ion to ion. So r²SCAN+U could have missed a gap that needs such a distortion, or an order of the orbitals or charges.", "The electrons with a U may settle in several states, and this is the lowest that a search found in this cell.", "The crystal comes out as a metal with its U, which suits insulators: a U favours moments, and an order of charges or orbitals that would open a gap can be missed."]}, "run_times": {"this_property": ["r²SCAN+U single point with electric field gradients, 2 runs (5 atoms, spin-polarised): 24 s (3,456 k-points) and 41 s (6,912 k-points) on 4 vCPUs (Intel Xeon).", "r²SCAN+U single point (5 atoms, 2,048 k-points, spin-polarised): 32 s on 4 vCPUs (Intel Xeon).", "Together these used 6.5 vCPU-minutes."]}}